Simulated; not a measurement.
{"formula": "NaTeCl6", "space_group": "C2/m", "property": "relaxed structure and formation energy", "method": {"name": "r²SCAN+rVV10", "program": "dft", "known_error": "On layered crystals in our tests, it missed measured formation enthalpies by 0.08 eV per atom and volumes by 1.9% on average. Its competing phases and elements may have used any of our builds. Put on one zero, their energies agreed within 0.13 meV per atom in nine of ten, but about one magnetic run in fifty ended in another state."}, "notes": ["The values with spin–orbit coupling rest on a further run, with no atom moved and the spins started along c. All the others leave it out.", "A label such as Cl1 counts that element's sites, in the structure's order.", "The formation energy is relative to bcc Na, trigonal Te and Cl₂ molecules.", "Our list of phases has no other structure of this formula, so none was compared.", "Its gap is called direct or indirect in the zone of the magnetic cell, which is twice as large as the crystal's primitive cell and folds its bands.", "r²SCAN+rVV10 can choose the wrong magnetic order, or give one to a crystal that really has none."], "caution": "Some of these results are doubtful; see the notes after them.", "structure": {"cell": {"a": 6.718, "b": 10.653, "c": 6.366, "beta": 107.65}, "sites": [["Na", "2a", 0, 0, 0], ["Te", "2d", 0, 0.5, 0.5], ["Cl", "4i", 0.2568, 0, 0.7176], ["Cl", "8j", 0.2087, 0.3362, 0.7413]], "relaxed_in": "r²SCAN+rVV10", "before_relaxation": {"source": "a calculated one from the Alexandria database", "space_group": "C2/m", "cell": {"a": 7.007, "b": 12.066, "c": 6.725, "beta": 109.65}, "sites": [["Na", "2a", 0, 0, 0], ["Te", "2d", 0, 0.5, 0.5], ["Cl", "4i", 0.2725, 0, 0.7093], ["Cl", "8j", 0.212, 0.3548, 0.7339]]}}, "values": {"formation_energy_eV_per_atom": -0.997, "energy_above_hull_meV_per_atom": 68, "cohesive_energy_eV_per_atom": 2.44, "band_gap_eV": 0.34, "gap_is_direct": false, "least_direct_gap_eV": 0.43, "density_g_per_cm3": 2.78, "volume_Å3_per_atom": 27.13, "magnetic_order": "antiferromagnetic", "kind_of_order_is_decided_in_this_method": true, "net_moment_μB_per_formula_unit": 0.0, "formation_energy_with_spin_orbit_eV_per_atom": -0.99, "band_gap_with_spin_orbit_eV": 0.34, "dimensions_of_bonding": 2, "is_polar": false, "nearest_neighbours_Å": {"Te–Cl": 2.44, "Na–Cl": 2.76}, "neighbours": {"Na": "6 Cl (4 at 2.76 and 2 at 2.84 Å) [NaCl₆ octahedron, angles 78 to 102°]", "Te": "6 Cl (2 at 2.44 and 4 at 2.46 Å) [TeCl₆ octahedron]", "Cl1": "1 Te at 2.44 Å and 1 Na at 2.84 Å", "Cl2": "1 Te at 2.46 Å and 1 Na at 2.76 Å"}, "lowest_mixture_of_other_formulas": [{"formula": "TeCl4", "space_group": "C2/c", "share_of_atoms": 0.625, "formation_energy_eV_per_atom": -0.803, "structure_is_from": "the Materials Project"}, {"formula": "NaCl", "space_group": "Fm-3m", "share_of_atoms": 0.25, "formation_energy_eV_per_atom": -2.147, "structure_is_from": "the Materials Project"}, {"formula": "Cl2", "space_group": "Cmce", "share_of_atoms": 0.125, "formation_energy_eV_per_atom": -0.207, "structure_is_from": "the Materials Project"}], "energy_above_that_mixture_meV_per_atom": 68}, "notes_on_the_results": {"notes": ["DFT reaches this structure both by itself and after a learned potential has taken the relaxation's first steps. No distortion of lower symmetry was looked for, except any that an order of spins or orbitals brings, so the crystal may be unstable against one.", "The hull is built from a list of measured and predicted phases of these elements, in the same method. Most of those were relaxed by a learned potential and then loosely by DFT, which in a few left the potential's cell as it was. Unlike the crystal, the competing phases and elements weren't searched for opposed orders of spins that no one atom holds, which could lower some of them.", "Through its 6 Cl, Na shares edges with 2 Te, and corners with 2 Te. Through its 6 Cl, Te shares edges with 2 Na, and corners with 2 Na.", "The strongest bonds, judged by their lengths, form layers, and the shortest contact between those is Cl–Cl at 3.60 Å.", "Each spin is spread over several atoms or lies between them. The spin density's absolute value adds up to 1.06 μB per formula unit, and the moments within atomic spheres, without their signs, to 0.76. The state that counts as parallel spins has a net moment of 1.00 μB per formula unit.", "Spin–orbit coupling changes the gap by at most a third, and on average narrows the direct gaps by under a third of the least one, so the bands are taken not to be inverted by it.", "In r²SCAN+rVV10, a gap as narrow as this crystal's is often half the real one, or less.", "By the formula's charges, its Te has a partly filled s shell, so in the real crystal those ions may split into two valences, and have no moments. In our tests the lowest forms of BaBiO₃, SrBiO₃ and BiO₂ had two Bi sites and no moments."]}, "run_times": {"relaxation_and_ground_state": ["The learned potential PET-MAD, first guess at the structure, which DFT may not use (8 atoms): 12 s on 4 vCPUs (Intel Xeon).", "r²SCAN+rVV10 single point, 8 runs (8 atoms): from 11 s (84 k-points, light settings) to 22 s (96 k-points, spin-polarised, light settings) on 4 vCPUs (Intel Xeon), summing to 2.2 min.", "r²SCAN+rVV10 single point, 4 runs (16 atoms, spin-polarised, light settings): from 7 s to 14 s (both of those: 48 k-points) on 16 vCPUs (Intel Xeon), summing to 40 s.", "r²SCAN+rVV10 relaxation, 5 runs (8 atoms): from 7 s (45 k-points, spin-polarised, 2 steps) to 31 s (480 k-points, spin-polarised, 2 steps) on 16 vCPUs (Intel Xeon), summing to 97 s.", "r²SCAN+rVV10 single point, 16 runs (spin-polarised): from 18 s (8 atoms, 80 k-points, light settings) to 4.0 min (16 atoms, 256 k-points) on 4 vCPUs (Intel Xeon), summing to 22 min.", "r²SCAN+rVV10 single point, 4 runs (16 atoms, spin-polarised): from 43 s (605 k-points) to 5.2 min (256 k-points) on 16 vCPUs (Intel Xeon), summing to 9.3 min.", "r²SCAN+rVV10 relaxation (16 atoms, 256 k-points, spin-polarised, 5 steps): 2.5 min on 16 vCPUs (Intel Xeon).", "r²SCAN+rVV10 single point with band energies, 2 runs (16 atoms, 256 k-points, spin-polarised): 29 s (bands at 49 k-points) and 78 s (bands at 109 k-points) on 16 vCPUs (Intel Xeon).", "r²SCAN+rVV10 single point with band energies (16 atoms, 32 k-points, bands at 13 k-points, spin-polarised): 34 s on 4 vCPUs (Intel Xeon).", "r²SCAN+rVV10+SOC single point with band energies (16 atoms, 32 k-points, bands at 13 k-points): 5.8 min on 4 vCPUs (Intel Xeon).", "r²SCAN+rVV10+SOC single point with band energies (16 atoms, 32 k-points, with a search for the band edges over many further k-points): 13 min on 16 vCPUs (Intel Xeon).", "Together these used 9.7 vCPU-hours."]}}